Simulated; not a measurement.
{"formula": "PbZrS3", "space_group": "Pnma", "property": "spin–orbit splittings at the band edges", "method": {"name": "r²SCAN with spin–orbit coupling", "program": "dft", "known_error": "In our tests on 11 semiconductors with no atom heavier than tellurium, r²SCAN's split-off energies were typically 5% under the measured ones (in Carrier and Wei, arXiv:cond-mat/0403409), while its gaps are usually too narrow, and its spin splittings have had only one test against measurement (Sakano et al., arXiv:1205.3005)."}, "notes": ["The bands, and so the gap, were made self-consistent with spin–orbit coupling, with no atom moved.", "The crystal has an inversion, which with time reversal keeps every level twofold, so no band's spins are split.", "Coordinates of k are in the reciprocal axes of the conventional cell."], "caution": "The crystal's structure or ground state is in some doubt; see the notes after the results.", "structure": {"cell": {"a": 9.239, "b": 3.801, "c": 14.027}, "sites": [["Pb", "4c", 0.026, 0.25, 0.1734], ["Zr", "4c", 0.1659, 0.25, 0.5482], ["S", "4c", 0.0084, 0.25, 0.3952], ["S", "4c", 0.1708, 0.25, 0.9897], ["S", "4c", 0.2717, 0.25, 0.714]], "relaxed_in": "r²SCAN", "starting_structure": "a measured one from the Crystallography Open Database"}, "values": {"r²SCAN_gap_without_the_coupling_eV": 1.59, "r²SCAN_gap_with_the_coupling_eV": 1.58, "valence_top_at": "near k = (0.17, 0, 0)", "conduction_bottom_at": "Γ", "valence_spin_splitting_meV": 0, "valence_spin_splitting_coefficient_α_eV_Å": 0, "conduction_spin_splitting_meV": 0, "conduction_spin_splitting_coefficient_α_eV_Å": 0}, "ground_state": {"method": "r²SCAN", "program": "dft", "energy_above_hull_meV_per_atom": 0, "magnetic_order": "none"}, "notes_on_the_results": {"notes": ["Without the coupling, neither edge is a threefold level that lies clear of the other bands, so no split-off energy is given.", "The remaining notes are on the crystal's structure and ground state.", "Spin–orbit coupling narrows the gap in r²SCAN little, if at all. In our tests on such compounds of Pb, Bi or Po, that gap was typically 20 to 30% narrower than HSE06's, which may itself be too wide."]}, "run_times": {"this_property": ["r²SCAN+SOC single point with band energies (20 atoms, 20 k-points, with a search for the band edges over many further k-points): 24 s on 16 vCPUs (AMD EPYC)."]}}